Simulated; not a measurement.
{"formula": "MgGaSn4", "space_group": "P2_1/c", "property": "orbital make-up of the electronic states", "method": {"name": "r²SCAN, with Löwdin's projections of the states", "program": "our DFT code", "known_error": "In our tests on 61 crystals, our DFT code and VASP agreed within 0.05 eV on a centre and 1 point on a share nine times in ten, but another choice of orbitals often changes a share by 10 to 60% of itself, and typically moves a centre by 0.1 eV, or by 0.3 for an early metal's d and 0.7 for a metal's p."}, "notes": ["Our DFT code projects the states on free atoms' orbitals, made orthogonal by Löwdin's method, and our own script averages over energy, so counts and shares are approximate.", "A shell's centre is the mean energy of the middle 80% of its filled states, over all its element's atoms, and its marks are the means around their 10% and 90% points. Its count includes its share of the bonds, so a formally empty shell has one too.", "Energies are from the Fermi level, and states are counted down to −17 eV. A shell may have gaps between its marks, so its centre is a mean and needn't be a level. Weight in a distant band can pull a mark far out, and the centre too.", "Densities of states are of both spins, and are converged to about 5%, except beside narrow peaks and in dips. Those at the Fermi level are averaged over about 0.1 eV, so beside a steep edge they take in its tail.", "The rest of the states lies in shells that aren't named, such as most elements' outer s, or in no orbital, as between the atoms. Most metals' empty p shells aren't projected on, so their neighbours' counts and shares take in part of that weight.", "These states are calculated without spin–orbit coupling, which would split Sn 5p.", "The remaining notes are on the crystal's structure and ground state.", "r²SCAN puts grey tin, the reference for Sn, about 0.1 eV per atom too far below white tin, the metal (against the real difference in Mehl et al., arXiv:2010.07168). So a metal's formation energy can be about 0.1 eV too high for each Sn atom, as our fit to measured intermetallics also finds, with a wide scatter. That changes its energy above the hull only where elemental Sn is a competing phase."], "caution": "The crystal's structure or ground state is in some doubt; see the notes after the results.", "structure": {"cell": {"a": 6.497, "b": 8.579, "c": 5.879, "beta": 112.27}, "sites": [["Mg", "2a", 0, 0, 0], ["Ga", "2b", 0.5, 0, 0], ["Sn", "4e", 0.1106, 0.1555, 0.578], ["Sn", "4e", 0.4011, 0.6642, -0.1228]], "relaxed_in": "r²SCAN", "starting_structure": "a calculated one from the Alexandria database"}, "values": {"filled_shells": {"Ga 4s": {"electrons_per_atom": 1.4, "centre_eV": -5.52, "lower_mark_eV": -9.6, "upper_mark_eV": -1.4}, "Ga 4p": {"electrons_per_atom": 2.0, "centre_eV": -3.82, "lower_mark_eV": -9.1, "upper_mark_eV": -0.6}, "Sn 5s": {"electrons_per_atom": 1.6, "centre_eV": -6.73, "lower_mark_eV": -9.9, "upper_mark_eV": -2.0}, "Sn 5p": {"electrons_per_atom": 2.5, "centre_eV": -3.11, "lower_mark_eV": -7.9, "upper_mark_eV": -0.6}}, "states_at_the_fermi_level_per_eV_per_atom": 0.43, "mean_states_per_eV_per_atom_in_ranges_from_the_fermi_level": {"−1.5 to 0 eV": 0.47, "−0.3 to 0 eV": 0.45, "0 to 0.3 eV": 0.41, "0 to 1.5 eV": 0.46}, "shares_at_the_fermi_level_percent": {"Sn 5p": 64, "Ga 4p": 12, "Sn 5s": 12, "Ga 4s": 4, "the rest": 8}, "states_at_the_fermi_level_per_eV_per_atom_of_its_element": {"Ga 4s": 0.11, "Ga 4p": 0.32, "Sn 5s": 0.074, "Sn 5p": 0.41}}, "ground_state": {"method": "r²SCAN", "program": "our DFT code", "energy_above_hull_meV_per_atom": 207, "magnetic_order": "none"}, "notes_on_the_results": {"notes": ["Within 1.5 eV of the Fermi level the density of states, per eV and atom and averaged over about 0.1 eV, is highest (0.54) at +1.25 eV. Within 1.5 eV of the Fermi level it is lowest (0.39) at +0.05 eV.", "The remaining notes are on the crystal's structure and ground state.", "The crystal's relaxation moved far from the starting structure."]}, "run_times": {"this_property": ["Our DFT code, r²SCAN single point with density of states (12 atoms, 168 k-points, 1,056-point k-mesh for the density of states): 47 s on 16 vCPUs (AMD EPYC)."]}}